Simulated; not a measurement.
{"formula": "BaMg2Rh", "space_group": "Cmcm", "property": "relaxed structure and formation energy", "method": {"name": "r²SCAN", "program": "dft", "known_error": "On alloys and other crystals with few anions or none in our tests, it missed measured formation enthalpies by 0.05 eV per atom and volumes by 1.5% on average. Its competing phases and elements may have used one too. Put on one zero, their energies agreed within 0.13 meV per atom in nine of ten, but about one magnetic run in fifty ended in another state."}, "notes": ["A learned potential took the relaxation's first steps, and DFT finished it. No distortion of lower symmetry was looked for, except any that an order of spins or orbitals brings, so the crystal may be unstable against one.", "The hull is built from a list of measured and predicted phases of these elements, in the same method. Most of those were relaxed by a learned potential and then loosely by DFT, which in a few left the potential's cell as it was.", "In our tests the cohesive energies of 22 transition metals missed by 0.4 eV per atom on average, and a compound carries its elements' errors in proportion.", "The states at the Fermi level are averaged over about 0.1 eV.", "The formation energy is relative to bcc Ba, hcp Mg and fcc Rh.", "Our list of phases has no other structure of this formula, so none was compared."], "values": {"formation_energy_eV_per_atom": -0.301, "energy_above_hull_meV_per_atom": 26, "cohesive_energy_eV_per_atom": 3.03, "band_gap_eV": 0.0, "states_at_fermi_level_per_eV_per_atom": 0.6, "unenhanced_sommerfeld_coefficient_mJ_per_K2_per_mol_of_atoms": 1.41, "density_g_per_cm3": 4.55, "volume_Å3_per_atom": 26.34, "magnetic_order": "none", "dimensions_of_bonding": 3, "is_polar": false, "nearest_neighbours_Å": {"Mg–Rh": 2.73, "Ba–Rh": 3.16}, "neighbours": {"Ba": "3 Rh (1 at 3.16 and 2 at 3.50 Å) and 10 Mg (2 at 3.54, 4 at 3.71 and 4 at 3.78 Å)", "Mg": "3 Rh (2 at 2.73 and 1 at 2.78 Å), 3 Mg (2 at 2.96 and 1 at 3.00 Å) and 5 Ba (1 at 3.54, 2 at 3.71 and 2 at 3.78 Å)", "Rh": "6 Mg (4 at 2.73 and 2 at 2.78 Å) and 3 Ba (1 at 3.16 and 2 at 3.50 Å)"}, "lowest_mixture_of_other_formulas": [{"formula": "Mg2Rh", "space_group": "I4/mmm", "share_of_atoms": 0.643, "formation_energy_eV_per_atom": -0.429, "structure_is_from": "the Materials Project"}, {"formula": "Ba6Rh", "space_group": "Pnma", "share_of_atoms": 0.25, "formation_energy_eV_per_atom": -0.163, "structure_is_from": "Alexandria"}, {"formula": "BaMg2", "space_group": "P6_3/mmc", "share_of_atoms": 0.107, "formation_energy_eV_per_atom": -0.097, "structure_is_from": "the Materials Project"}], "energy_above_that_mixture_meV_per_atom": 26}, "structure": {"cell": {"a": 4.452, "b": 11.738, "c": 8.066}, "sites": [["Ba", "4c", 0, 0.0475, 0.25], ["Mg", "8f", 0, 0.3204, 0.0641], ["Rh", "4c", 0, 0.7781, 0.25]], "relaxed_in": "r²SCAN", "before_relaxation": {"source": "a calculated one from the Alexandria database", "space_group": "Cmcm", "cell": {"a": 4.451, "b": 11.843, "c": 8.08}, "sites": [["Ba", "4c", 0, 0.0499, 0.25], ["Mg", "8f", 0, 0.3239, 0.0633], ["Rh", "4c", 0, 0.7752, 0.25]]}}, "notes_on_the_results": {"notes": ["The relaxed crystal is itself among the listed phases, one from Alexandria.", "No lower state came from starting with parallel or opposed spins."]}, "run_times": {"relaxation_and_ground_state": ["The learned potential PET-MAD, first guess at the structure, which DFT may not use (8 atoms): 14 s on 4 vCPUs (AMD EPYC).", "r²SCAN single point, 7 runs (8 atoms): from 11 s (162 k-points, light settings) to 31 s (162 k-points, spin-polarised, light settings) on 4 vCPUs (AMD EPYC), summing to 2.4 min.", "r²SCAN single point, 4 runs (16 atoms, 96 k-points, spin-polarised, light settings): 14 to 27 s each on 16 vCPUs (AMD EPYC), summing to 80 s.", "r²SCAN relaxation (8 atoms, 240 k-points, 5 steps): 14 s on 16 vCPUs (AMD EPYC).", "r²SCAN single point with band energies (8 atoms, 240 k-points, bands at 172 k-points): 13 s on 16 vCPUs (AMD EPYC).", "Together these used 39 vCPU-minutes."]}}